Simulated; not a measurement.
{"material": "amorphous Ge₄₀Sb₂₆Se₂₀Te₁₄", "family": "selector and phase-change alloys", "design": {"base": "Ge", "second": "Te", "second_percent": 14, "third": "Se", "third_percent": 20, "fourth": "Sb", "fourth_percent": 26}, "nominal_atomic_percent": {"Ge": 40.0, "Sb": 26.0, "Se": 20.0, "Te": 14.0}, "method": "One cell of this glass, which learned potentials quenched from the melt and DFT then relaxed. One cell's values scatter about the glass's. The melts were cooled under a load, which was chosen to bring six trial glasses near their measured densities. So fast a quench leaves more disorder than a real glass has, and the composition may really crystallise or unmix. VASP then calculated the cells in r²SCAN+rVV10 at one k-point, without spin. A learned potential proposes how the ions follow a strain or a field, and directions in which it slides are pinned. That can leave one cell's modulus a fifth too high. The moduli are Voigt's averages, an upper bound. Neighbours are counted within 0.4 Å of the sum of their covalent radii but not across four-membered rings, and their means are over the atoms. The mean bond length averages each kind of bond's median. The formation energy is from the elements' crystals and molecules, with no correction. The electrons' responses are plain r²SCAN's. The spectrum is of independent electrons on a finer mesh, with the empty bands raised by HSE06's shift. Tauc's line is fitted where α is 100,000 to 400,000 per cm. The index is at 1550 nm, from that spectrum alone. The index leaves out the defects' absorption, below the Tauc gap or under 0.25 eV in r²SCAN. A nearly gapless cell's index can be a fifth from the others'.", "check_against_measurements": {"summary": "Against measurements on chalcogenide films and glasses, this method's mean error, and its root-mean-square error in a change, were: density 3% low and 4% (32 cases, and 1 with no value); Young's modulus 14% low and 20% (32 cases); index 7% high and 11% (18 cases); dielectric constant κ 4% high and 24% (8 cases, and 2 with no value); Tauc gap 22% low and 29% (27 cases). Over amorphous materials of all sorts, they were 1% high and 2% for 50 bond lengths, and 1% high and 13% for 53 coordination numbers. Between like materials the Tauc gap did no better than predicting no change. There were too few cases to judge dielectric constant κ. No formation energy or thermal conductivity was compared.", "properties": {"density": {"bar": "met", "least_change_taken_as_resolved": "10%"}, "Young's modulus": {"bar": "missed, with an error in a change of 20%, against a bar of 13% and 44% for predicting no change", "least_change_taken_as_resolved": "22%"}, "refractive index": {"bar": "missed, with an error in a change of 11%, against a bar of 3.5% and 22% for predicting no change", "least_change_taken_as_resolved": "13%"}, "mean bond length": {"bar": "missed, with an error in a change of 2.7% among films, against a bar of 2% and 22% for predicting no change", "least_change_taken_as_resolved": "4%"}, "mean coordination number": {"bar": "missed, with an error in a change of 13% (15% among films), against a bar of 10% and 69% for predicting no change", "least_change_taken_as_resolved": "17%"}}, "failed": {"Tauc gap, between like materials": "an error in a change of 29%, against a bar of 9% and 24% for predicting no change"}}, "atoms_in_the_cell": {"Ge": 40, "Sb": 26, "Se": 20, "Te": 14}, "density_g_per_cm3": 5.426, "youngs_modulus_gpa": 34.475, "mean_coordination": 3.08, "mean_bond_length_angstrom": 2.632, "formation_energy_ev_per_atom": 0.021, "refractive_index": 4.857, "tauc_gap_ev": 0.501, "bulk_modulus_gpa": 24.378, "shear_modulus_gpa": 13.634, "hse06_gap_between_levels_at_gamma_ev": 0.681, "failures": ["It gave no response to a field. The electrons didn't reach self-consistency."], "structure_from_the_learned_potential": {"cubic_cell_side_angstrom": 14.199, "positions_angstrom": {"Ge": [[6.185, 3.302, 1.485], [13.931, 2.455, 9.699], [4.244, 0.173, 6.626], [3.008, 2.333, 6.337], [5.576, 4.049, 9.783], [9.001, 5.275, 11.16], [3.671, 7.123, 5.607], [8.13, 11.787, 0.796], [13.331, 9.497, 0.55], [10.243, 8.436, 7.024], [12.487, 13.819, 4.346], [13.455, 10.974, 6.839], [6.627, 3.507, 6.123], [9.139, 9.848, 13.821], [13.071, 5.883, 1.404], [7.532, 11.664, 6.805], [2.634, 8.876, 9.773], [10.684, 0.339, 10.963], [1.48, 5.474, 7.745], [7.67, 5.127, 9.11], [8.597, 3.113, 12.321], [1.434, 13.089, 8.135], [4.892, 10.903, 4.091], [5.477, 8.999, 0.531], [14.057, 0.03, 12.321], [11.864, 8.222, 4.156], [13.187, 0.658, 2.163], [6.507, 1.117, 6.677], [0.825, 3.232, 3.076], [3.984, 12.737, 8.532], [0.632, 2.594, 5.551], [2.108, 11.499, 14.089], [5.327, 12.537, 12.747], [3.36, 8.071, 1.424], [5.733, 3.999, 3.871], [7.187, 0.732, 9.06], [7.404, 6.836, 12.269], [5.976, 11.012, 1.855], [9.791, 10.752, 6.42], [1.73, 12.681, 11.978]], "Sb": [[4.993, 6.3, 11.143], [2.973, 1.529, 13.789], [7.771, 13.55, 13.049], [9.052, 1.306, 1.677], [13.028, 6.855, 11.558], [3.806, 14.15, 11.24], [8.706, 6.799, 5.53], [6.974, 6.731, 0.675], [2.67, 5.439, 1.853], [6.652, 12.294, 9.265], [5.01, 9.915, 12.259], [10.528, 10.544, 3.799], [12.304, 13.482, 0.014], [11.979, 9.211, 10.22], [10.31, 0.463, 5.758], [9.416, 12.224, 11.042], [4.174, 12.84, 0.941], [7.735, 9.387, 11.582], [6.025, 9.58, 6.079], [9.002, 4.313, 6.996], [6.244, 1.975, 11.323], [9.586, 7.852, 1.304], [4.382, 4.443, 7.366], [7.721, 13.634, 5.031], [4.33, 4.171, 13.966], [11.344, 10.734, 12.619]], "Se": [[1.33, 0.903, 2.353], [12.929, 0.017, 10.126], [13.966, 0.398, 6.069], [11.342, 12.086, 7.603], [6.432, 0.934, 1.775], [3.771, 2.658, 3.927], [1.508, 6.032, 5.335], [5.186, 6.322, 3.728], [11.477, 6.519, 13.788], [0.698, 7.598, 8.876], [13.8, 8.192, 2.685], [0.856, 5.69, 14.155], [12.646, 8.375, 6.505], [1.767, 1.246, 9.032], [8.336, 3.923, 0.484], [9.741, 8.223, 9.319], [0.062, 11.793, 1.193], [13.225, 11.516, 4.399], [9.657, 12.925, 2.245], [9.332, 2.305, 4.084]], "Te": [[0.836, 11.051, 10.19], [1.67, 8.902, 13.694], [11.448, 4.977, 10.24], [8.003, 9.196, 3.467], [3.62, 13.149, 4.409], [13.365, 3.965, 7.261], [12.397, 3.107, 2.254], [6.245, 7.337, 8.778], [9.648, 1.717, 9.035], [0.564, 2.51, 12.745], [10.9, 5.815, 4.06], [3.532, 10.272, 7.435], [2.781, 9.342, 3.661], [10.996, 1.934, 12.987]]}}, "structure_relaxed_by_dft": {"cubic_cell_side_angstrom": 14.24, "positions_angstrom": {"Ge": [[6.17, 3.337, 1.53], [13.858, 2.44, 9.811], [4.313, 0.148, 6.682], [2.982, 2.272, 6.497], [5.616, 4.038, 9.864], [9.056, 5.337, 11.24], [3.488, 7.253, 5.486], [8.151, 11.822, 0.822], [13.204, 9.428, 0.647], [10.245, 8.422, 7.032], [12.551, 13.76, 4.394], [13.467, 10.819, 6.875], [6.618, 3.589, 6.216], [9.16, 9.892, 13.87], [13.013, 5.879, 1.203], [7.576, 11.693, 6.811], [2.681, 8.88, 9.765], [10.688, 0.419, 11.034], [1.438, 5.402, 7.687], [7.73, 5.118, 9.164], [8.63, 3.216, 12.514], [1.567, 13.282, 8.22], [4.95, 10.926, 4.099], [5.405, 9.077, 0.442], [14.133, 14.202, 12.399], [11.926, 8.139, 4.143], [13.221, 0.612, 2.216], [6.535, 1.194, 6.745], [0.923, 3.174, 3.08], [4.11, 12.783, 8.611], [0.603, 2.55, 5.602], [2.078, 11.498, 14.103], [5.335, 12.62, 12.803], [3.273, 8.088, 1.327], [5.693, 4.042, 3.94], [7.222, 0.79, 9.125], [7.423, 6.903, 12.291], [5.994, 11.026, 1.839], [9.83, 10.729, 6.368], [1.796, 12.686, 11.965]], "Sb": [[5.029, 6.349, 11.147], [3.042, 1.579, 13.861], [7.805, 13.615, 13.133], [9.103, 1.315, 1.747], [13.19, 6.958, 11.374], [3.845, 0.05, 11.306], [8.672, 6.769, 5.61], [6.886, 6.815, 0.636], [2.593, 5.406, 1.778], [6.803, 12.345, 9.291], [5.006, 10.032, 12.203], [10.625, 10.5, 3.758], [12.446, 13.359, 0.098], [12.029, 9.354, 10.152], [10.416, 0.44, 5.825], [9.43, 12.301, 11.11], [4.132, 12.823, 0.971], [7.75, 9.454, 11.614], [6.025, 9.602, 6.166], [9.069, 4.295, 7.045], [6.287, 1.966, 11.459], [9.481, 7.872, 1.332], [4.333, 4.415, 7.488], [7.761, 13.735, 5.11], [4.374, 4.225, 13.969], [11.39, 10.801, 12.627]], "Se": [[1.322, 0.79, 2.425], [12.929, 14.199, 10.237], [14.195, 0.231, 6.038], [11.374, 12.038, 7.599], [6.46, 0.962, 1.707], [3.737, 2.675, 4.052], [1.4, 5.967, 5.271], [5.133, 6.368, 3.735], [11.741, 7.044, 13.607], [0.824, 7.668, 8.693], [13.895, 8.003, 2.717], [0.822, 5.655, 14.091], [12.653, 8.265, 6.519], [1.759, 1.34, 9.171], [8.357, 4.011, 0.617], [9.776, 8.315, 9.354], [0.121, 11.83, 1.262], [13.258, 11.428, 4.435], [9.646, 12.967, 2.318], [9.386, 2.293, 4.166]], "Te": [[0.868, 11.073, 10.155], [1.508, 8.926, 13.666], [11.472, 5.096, 10.17], [8.012, 9.156, 3.415], [3.796, 13.259, 4.368], [13.27, 3.893, 7.276], [12.474, 3.08, 2.232], [6.221, 7.292, 8.69], [9.667, 1.773, 9.061], [0.56, 2.476, 12.837], [10.819, 5.784, 4.044], [3.565, 10.381, 7.431], [2.759, 9.42, 3.589], [11.044, 2.097, 13.017]]}}, "run_times": ["melt and quench on a learned NEP in LAMMPS, and an anneal on PET-MAD-S 1.6, 6 runs (100 atoms): 1,154 to 1,196 s each on 4 vCPUs (AMD EPYC).", "r²SCAN+rVV10 relaxation in VASP, 6 runs (100 atoms): 626 to 1,309 s each on 16 vCPUs (AMD EPYC).", "r²SCAN response to a field in VASP, 2 runs (100 atoms): 2,762 to 3,820 s each on 16 vCPUs (AMD EPYC).", "r²SCAN+rVV10 force constants in VASP, 2 runs (100 atoms): 742 to 815 s each on 16 vCPUs (AMD EPYC, Intel Xeon).", "r²SCAN+rVV10 elastic constants in VASP, 6 runs (100 atoms): 790 to 1,164 s each on 16 vCPUs (AMD EPYC).", "HSE06 levels in VASP, 4 runs (100 atoms): 205 to 372 s each on 16 vCPUs (AMD EPYC).", "r²SCAN optical spectrum in VASP, 4 runs (100 atoms): 532 to 646 s each on 16 vCPUs (AMD EPYC).", "r²SCAN response to a field in VASP, with no result, 2 runs: 235 to 7,493 s each on 16 vCPUs (AMD EPYC)."]}